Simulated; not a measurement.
{"formula": "CuPdP2O7", "space_group": "C2", "property": "relaxed structure and formation energy", "method": {"name": "r²SCAN", "program": "dft", "known_error": "On oxides and halides in our tests, it missed measured formation enthalpies by 0.07 eV per atom and volumes by 1% on average. Its competing phases and elements may have used any of our builds. Put on one zero, their energies agreed within 0.13 meV per atom in nine of ten, but about one magnetic run in fifty ended in another state."}, "notes": ["The hull is built from a list of measured and predicted phases of these elements, in the same method. Most of those were relaxed by a learned potential and then loosely by DFT, which in a few left the potential's cell as it was.", "In our tests the cohesive energies of 22 transition metals missed by 0.4 eV per atom on average, and a compound carries its elements' errors in proportion.", "A label such as O1 counts that element's sites, in the structure's order.", "r²SCAN binds monovalent Cu in oxides too weakly against divalent Cu and the metal, by about 0.1 eV for each Cu atom in our test against measurement. So it makes Cu₂O unstable against CuO and Cu, though the real one is stable.", "Its gap is called direct or indirect in the zone of the magnetic cell, which is twice as large as the crystal's primitive cell and folds its bands.", "r²SCAN can choose the wrong magnetic order, or give one to a crystal that really has none."], "caution": "Some of these results are doubtful; see the notes after them.", "values": {"formation_energy_eV_per_atom": -1.695, "energy_above_hull_meV_per_atom": 37, "cohesive_energy_eV_per_atom": 4.85, "band_gap_eV": 1.06, "gap_is_direct": false, "least_direct_gap_eV": 1.11, "density_g_per_cm3": 4.33, "volume_Å3_per_atom": 12.0, "magnetic_order": "antiferromagnetic", "kind_of_order_is_decided_in_this_method": true, "net_moment_μB_per_formula_unit": 0.0, "dimensions_of_bonding": 3, "is_polar": true, "nearest_neighbours_Å": {"P–O": 1.5, "Cu–O": 1.89, "Pd–O": 2.02}, "neighbours": {"Cu": "4 O (2 at 1.89 and 2 at 1.98 Å) [CuO₄ square, angles 81 to 95°]", "Pd": "4 O (2 at 2.02 and 2 at 2.06 Å) [PdO₄, with angles of 77, 91, 98 and 163°]", "P": "4 O at 1.50 to 1.58 Å", "O1": "2 P at 1.58 Å (151° apart)", "O2": "1 P at 1.55 Å, 1 Cu at 1.98 Å and 1 Pd at 2.06 Å", "O3": "1 P at 1.50 Å and 1 Cu at 1.89 Å (P–O–Cu 148°)", "O4": "1 P at 1.52 Å and 1 Pd at 2.02 Å (P–O–Pd 127°)"}, "shortest_distances_of_other_pairs_Å": {"Cu–Pd": 3.12}, "lowest_mixture_of_other_formulas": [{"formula": "Cu2P2O7", "space_group": "C2/c", "share_of_atoms": 0.5, "formation_energy_eV_per_atom": -1.811, "structure_is_from": "the Materials Project"}, {"formula": "Pd2P2O7", "space_group": "C2/c", "share_of_atoms": 0.5, "formation_energy_eV_per_atom": -1.638, "structure_is_from": "the Materials Project"}], "energy_above_that_mixture_meV_per_atom": 30}, "structure": {"cell": {"a": 7.377, "b": 8.292, "c": 4.661, "beta": 112.17}, "sites": [["Cu", "2a", 0, 0, 0], ["Pd", "2a", 0, 0.3757, 0], ["P", "4c", 0.1826, 0.6821, 0.4181], ["O", "2b", 0, 0.6345, 0.5], ["O", "4c", 0.1407, 0.182, 0.2664], ["O", "4c", 0.1631, 0.8466, 0.2779], ["O", "4c", 0.2014, 0.5463, 0.2128]], "relaxed_in": "r²SCAN", "before_relaxation": {"source": "a calculated one from the Open Quantum Materials Database", "space_group": "C2", "cell": {"a": 6.859, "b": 8.318, "c": 4.488, "beta": 107.09}, "sites": [["Cu", "2a", 0, 0, 0], ["Pd", "2a", 0, 0.3841, 0], ["P", "4c", 0.204, 0.6973, 0.4101], ["O", "2b", 0, 0.6919, 0.5], ["O", "4c", 0.1234, 0.1915, 0.2777], ["O", "4c", 0.2069, 0.8511, 0.2305], ["O", "4c", 0.2156, 0.5443, 0.2293]]}}, "notes_on_the_results": {"notes": ["DFT reaches this structure both by itself and after a learned potential has taken the relaxation's first steps. No distortion of lower symmetry was looked for, except any that an order of spins or orbitals brings, so the crystal may be unstable against one.", "The crystal's relaxation moved far from the starting structure.", "Through its 4 O, Cu shares an edge with 1 Pd, and corners with 4 P. Through its 4 O, Pd shares an edge with 1 Cu, and corners with 4 P. Through its 4 O, P shares corners with 2 Cu, 2 Pd and 1 P (P–O–P 151°).", "The formation energy is relative to fcc Cu, fcc Pd (ferromagnetic in r²SCAN, unlike the real metal; the moments lower that metal by about 10 meV per Pd atom), black P (measured enthalpies usually start from red P or else from white P, which lies higher) and O₂ molecules.", "The crystal lies 37 meV per atom above another structure of this formula, one built by analogy with a form of HgPdP₂O₇, in space group C2/c. That structure has a formation energy of −1.732 eV per atom and 12.2 Å³ per atom, and is listed with 22 atoms in its primitive cell. On its own mesh of k-points, that structure's gap is 1.0 eV in r²SCAN (a full calculation may find another magnetic order, and a gap that differs by about 1 eV).", "Without a U, the gap in r²SCAN of a compound with moments on an open d shell can be several times too narrow."]}, "run_times": {"relaxation_and_ground_state": ["The learned potential PET-MAD, first guess at the structure, which DFT may not use (11 atoms): 16 s on 4 vCPUs (AMD EPYC).", "r²SCAN single point, 7 runs (11 atoms): from 11 s (144 k-points, light settings) to 25 s (216 k-points, spin-polarised, light settings) on 4 vCPUs (AMD EPYC), summing to 2.2 min.", "r²SCAN single point, 14 runs (spin-polarised): from 9 s (11 atoms, 224 k-points, light settings) to 30 s (22 atoms, 144 k-points) on 16 vCPUs (AMD EPYC), summing to 3.7 min.", "r²SCAN relaxation, 3 runs (11 atoms, spin-polarised): from 7 s (75 k-points, 2 steps) to 31 s (144 k-points, 9 steps) on 16 vCPUs (AMD EPYC), summing to 55 s.", "r²SCAN single point with band energies, 3 runs (22 atoms, 144 k-points, spin-polarised): from 37 s (bands at 29 k-points) to 52 s (bands at 104 k-points) on 16 vCPUs (AMD EPYC), summing to 2.2 min.", "Together these used 2.0 vCPU-hours."]}}